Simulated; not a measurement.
{"formula": "GeTe", "space_group": "R3m", "property": "point defect", "of": {"defect": "interstitial Na"}, "method": {"name": "DD-RSH-CAM supercell at one k-point, with the atoms relaxed from where r²SCAN+rVV10 left them after a search in PBEsol, and corrected for its size, with r²SCAN+rVV10's changes of energy in a larger supercell of 100 atoms", "program": "VASP 6.6.1, with our DFT code for the band gap and the permittivities, and pydefect 0.10.1 for the correction", "known_error": "This sort of defect wasn't checked systematically, but donors' levels deeper than 0.1 eV were 0.4 eV from measured ones on average, and anion vacancies' 0.2 eV; those tests had no larger supercell and no relaxation in the hybrid. This method failed a later check on impurities in Ge, which was that check's only host with a gap under 1 eV. It missed 3 of 7 measured levels, and we allowed at most a fifth. With each missed one put at a band edge, it was off by 30% of the gap on average, and a guess of mid-gap by 38%. That leaves out 23 more, which it hadn't settled or hadn't been run for."}, "notes": ["Charges from +1 to −1 were calculated, in a supercell of 50 atoms whose images lie 10.8 Å apart. There, at one mean-value k-point, away from Γ, VASP relaxed eight defect structures with PBEsol, and then, with r²SCAN+rVV10, the best at each charge that the defect held. A relaxation stops, often at its first step in the second functional, once it is predicted to gain under 4 meV more in the first or 8 meV in the second, and that gain is counted. One that runs out of steps may have up to 50 meV left. The size correction (after Kumagai and Oba) uses a static permittivity of 39 to 104 by axis.", "Only its likeliest places were calculated, so a lower one may have been missed. Only the nearest neighbours are listed, so longer bonds may be left out.", "A shallow level's depth isn't the hybrid's own, since the model takes its mass and permittivity from the study in r²SCAN.", "The remaining notes are on the crystal's structure and ground state.", "A real form can lie above another if it is made at high pressure or temperature. DFT can also misrank two forms, as r²SCAN puts rutile above anatase, and hcp Co above bcc.", "Without spin–orbit coupling, a narrow gap in r²SCAN+rVV10 of a compound of Sb, Te, Hg or Tl can be too wide as well as too narrow."], "caution": "The crystal's structure or ground state is in some doubt; see the notes after the results.", "structure": {"cell": {"a": 4.172, "c": 10.81}, "sites": [["Ge", "3a", 0, 0, 0], ["Te", "3a", 0, 0, 0.4677]], "relaxed_in": "r²SCAN+rVV10", "starting_structure": "a calculated one from the Materials Project"}, "values": {"host_band_gap_eV": 0.56, "stable_charges": [1, 0], "transition_levels": [{"charges": "+1/0", "above_valence_band_eV": 0.56, "below_conduction_band_eV": 0.0, "kind": "shallow donor"}]}, "ground_state": {"method": "r²SCAN+rVV10", "program": "our DFT code", "energy_above_hull_meV_per_atom": 24, "magnetic_order": "none"}, "notes_on_the_results": {"notes": ["VASP then relaxed the perfect cell and four of the defect's structures in DD-RSH-CAM, on the same lattice but without dispersion forces. The perfect cell's atoms moved by up to 0.01 Å, which gained 0.01 eV, and the defect's structures were given the same moves beforehand. The valence-band top is the perfect cell's highest level, moved by r²SCAN's step from its k-point to the true top, and the gap of 0.6 eV is DD-RSH-CAM's by our DFT code. These values leave out spin–orbit coupling, which narrows the ground state's gap by 0.08 eV. DD-RSH-CAM's share of exact exchange falls from 100% at short range to 3% at long range, which is the inverse of the crystal's electronic permittivity, and is half way between at 0.4 Å.", "With r²SCAN+rVV10, VASP also relaxed the states that are stable or nearly so in a larger supercell, of 100 atoms whose images lie 14.0 Å apart, and corrected them likewise. That changed their energies by −0.04 eV at +1 and +0.29 eV at −1. DD-RSH-CAM wasn't run in that cell, and its energies at those charges are given the same changes.", "As the Fermi level rises through the gap, the defect's charge goes from +1 to 0. (+1/0) is shallow: no deeper state of its electron was found, and a hydrogen-like model with a calculated band mass of 0.19 free-electron masses binds it by under 0.01 eV. No negative state was found to be stable in the gap (though the crossing (+1/−1) lies only 0.31 eV inside the conduction band).", "Counting from the valence-band top, the study from r²SCAN+rVV10's energies, in HSE06's gap of 0.7 eV, has (+1/0) shallow, under 0.01 eV from the conduction-band bottom by a hydrogen-like model.", "At a charge of +1, it has 4 Te at 2.85 to 2.89 Å and 4 Ge at 2.89 to 2.98 Å.", "At a charge of −1 it can rearrange, but the best such structure that was found misses being stable by 0.62 eV where it comes nearest: it has 4 Te at 2.84 to 2.91 Å and 4 Ge at 2.86 to 3.27 Å.", "The defect's own relaxation in DD-RSH-CAM gained 0.02 eV at +1, 0.02 eV at 0 and 0.06 eV at −1.", "The functionals r²SCAN+rVV10, HSE06 and DD-RSH-CAM agree that this defect can turn positive (a donor level), and that it is stable at a charge of +1 and 0. A level counts here however deep it is, and needn't dope the crystal. The one level that can be compared is (+1/0): r²SCAN+rVV10, HSE06 and DD-RSH-CAM make it shallow by the same hydrogen-like model, and differ by 1% of the gap. These results aren't independent: each hybrid starts from r²SCAN+rVV10's structures and spins and tries no other charge, and r²SCAN+rVV10 takes HSE06's band edges.", "Across a series of dopants between the atoms in this crystal, r²SCAN+rVV10 and HSE06 agree on the trend of the levels that both give as values. Among 9 dopants, 19 pairs of those levels have the same charges and lie at least 5% of the gap apart in some functional, and both put 19 of these pairs in the same order. That leaves out any level that one of them doesn't settle, on which they may agree less. On whether a dopant can turn positive, negative, both or neither anywhere in the gap, they agree for 14 of the 17 whose stable charges both give. DD-RSH-CAM has too few of those levels to be compared.", "The remaining notes are on the crystal's structure and ground state.", "The crystal lies 24 meV per atom above another structure of this formula, one from Alexandria in space group R-3m, whose strongest bonds, judged by their lengths, form layers."]}, "run_times": {"this_property": ["Our DFT code, r²SCAN DFPT permittivity and Born charges with their ground state (2 atoms, 9×9×9 k-mesh, 18×18×18 k-mesh for the density and further k-points of its own for the field's response): 2.1 min on 4 vCPUs (Intel Xeon 6975P-C).", "Our DFT code, RPA@r²SCAN dielectric matrix at one q-point with its ground state (2 atoms, 2×2×2 k-mesh, 488 empty bands, 150 eV screening cutoff): 3 s on 4 vCPUs (AMD EPYC).", "Our DFT code, DD-RSH-CAM single point (2 atoms, 7×7×7 k-mesh): 14 s on 16 vCPUs (AMD EPYC).", "Our DFT code, DD-RSH-CAM's screened stand-in single point with band energies (2 atoms, 7×7×7 k-mesh, bands at 8 k-points): 44 s on 16 vCPUs (AMD EPYC).", "Our DFT code, r²SCAN single point, 2 runs (2 atoms): 4 s (9×9×9 k-mesh) and 7 s (196 k-points) on 4 vCPUs (Intel Xeon).", "Our DFT code, r²SCAN single point with band energies, 4 runs (2 atoms): from 4 s (432 k-points, bands at 45 k-points) to 12 s (432 k-points, bands at 249 k-points) on 4 vCPUs, summing to 24 s.", "Our DFT code, HSE06 single point with band energies (2 atoms, 7×7×7 k-mesh, bands at 8 k-points): 24 s on 16 vCPUs (AMD EPYC).", "Our DFT code, r²SCAN DFPT Γ-point phonons, permittivity and Born charges with their ground state (2 atoms, 9×9×9 k-mesh, 18×18×18 k-mesh for the density and further k-points of its own for the field's response): 2.0 min on 4 vCPUs (AMD EPYC).", "pydefect, finite-size charge corrections, 11 runs: 2 to 3 s each on 4 vCPUs, summing to 30 s.", "Its runs, timed or not, include those on the perfect crystal, and the semilocal search for the defect's structures."]}}